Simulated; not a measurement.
{"formula": "CoZr3S6", "space_group": "R-3", "property": "plasma frequency and Fermi velocity", "method": {"name": "r²SCAN", "program": "The DFT code and BoltzTraP2 26.3.1", "known_error": "In our tests on 28 metals, its plasma frequencies missed the measured ones by 13% in the median and were mostly too high, most of all in the magnets Fe and FeSn, at 1.7 and 2.6 times the measured."}, "notes": ["BoltzTraP2 interpolated the bands from 226 irreducible k-points. The sums over the Fermi surface are at 300 K, without spin–orbit coupling. The plasma frequency is Drude's, unscreened. All electrons are taken to have one mean free path λ, which isn't calculated. Correlations that make electrons heavier are left out.", "These are the figures of the magnetic order that is given, and can change much with that order.", "The remaining notes are on the crystal's structure and ground state.", "Without a U, r²SCAN can turn an insulating sulfide or selenide with moments into a metal, as r²SCAN did GaV₄S₈ in our tests, though most such metals had no gap in HSE06 either.", "r²SCAN can give a metal moments that are too large, or that the real one lacks, and can choose the wrong order.", "r²SCAN puts the magnetic metals Cr, Fe and Co too low in energy beside many of their compounds, so this crystal's energy above the hull may be too high."], "caution": "The crystal's structure or ground state is in some doubt; see the notes after the results.", "values": {"plasma_frequency_eV": 2.29, "rms_fermi_velocity_1e5_m_per_s": 3.35, "resistivity_times_mean_free_path_1e-16_ohm_m2": 33.9, "lowest_plasma_frequency_eV": 1.18, "highest_plasma_frequency_eV": 2.68, "resistivity_times_mean_free_path_along_best_axis_1e-16_ohm_m2": 25.3, "resistivity_times_mean_free_path_along_worst_axis_1e-16_ohm_m2": 106, "spin_polarisation_of_current_percent": -12}, "structure": {"cell": {"a": 6.27, "c": 17.457}, "sites": [["Co", "3a", 0, 0, 0], ["Zr", "3b", 0, 0, 0.5], ["Zr", "6c", 0, 0, 0.1711], ["S", "18f", 0.0044, 0.3275, 0.0801]], "relaxed_in": "r²SCAN", "starting_structure": "a guess, made by putting other elements into a known structure and scaling its cell"}, "ground_state": {"method": "r²SCAN", "program": "dft", "energy_above_hull_meV_per_atom": 23, "magnetic_order": "ferromagnetic", "kind_of_order_is_decided_in_this_method": false}, "notes_on_the_results": {"notes": ["The plasma frequency is 2.68 eV in the ab plane and 1.18 along c, with a root mean square of 2.29.", "The resistivity times λ is 25.3 × 10⁻¹⁶ Ω m² in the ab plane and 106 along c, with a harmonic mean of 33.9.", "The mean plasma frequency is 1.52 eV for the majority spin and 1.71 eV for the minority spin, which add in squares. In these sums the two spins have 0.15 and 0.20 states per eV and atom, with root-mean-square velocities of 3.40 and 3.31 × 10⁵ m/s. With one relaxation time, the current's spin polarisation is 12%, in favour of the minority spin.", "The remaining notes are on the crystal's structure and ground state.", "The magnetic order is undecided, since the lowest states are too close to rank with confidence."]}, "run_times": {"this_property": ["r²SCAN single point with band energies, 3 runs (10 atoms, 8×8×8 k-mesh, spin-polarised): from 16 s (bands at 226 k-points) to 36 s (bands at 320 k-points) on 16 vCPUs (AMD EPYC), summing to 74 s.", "BoltzTraP2, band interpolation and Boltzmann transport, 2 runs (10 atoms, 6 bands): 4 s (74 irreducible k-points) and 4 s (226 irreducible k-points) on 4 vCPUs (AMD EPYC).", "Together these used 20 vCPU-minutes."]}}